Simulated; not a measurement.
{"formula": "Y4RhTe3", "space_group": "P2/c", "property": "Bader charges", "method": {"name": "r²SCAN+rVV10, with Bader's analysis of the density", "program": "our DFT code", "known_error": "In our tests on over 100 crystals, our DFT code's and VASP's mean charges of an element differed by 0.01 e in the median, and by about 0.3 e at most, in perchlorates, where our DFT code's match a calculation with all the electrons."}, "notes": ["Sites are numbered by element in the order of the structure's list, and are given only where an element's atoms differ by 0.05 e or more.", "A Bader charge is not an oxidation state: in a salt it's usually smaller, and in an alloy it also counts how the atoms share the space.", "Our own script averages the atoms' charges, and gives any maximum of the density on a bond between two like atoms of a non-metal or metalloid to those atoms.", "Electrons between the atoms, as in an electride, count as an atom's unless the density has a maximum there.", "The values leave out spin–orbit coupling."], "structure": {"cell": {"a": 7.638, "b": 8.641, "c": 7.263, "beta": 109.05}, "sites": [["Y", "4g", 0.215, 0.1115, 0.0057], ["Y", "4g", 0.2259, 0.3375, 0.4706], ["Rh", "2e", 0, 0.1143, 0.25], ["Te", "2e", 0, 0.6152, 0.25], ["Te", "2f", 0.5, 0.3875, 0.25], ["Te", "2f", 0.5, 0.8777, 0.25]], "relaxed_in": "r²SCAN+rVV10", "starting_structure": "a calculated one from the Alexandria database"}, "values": {"mean_charges_e": {"Y": 1.69, "Rh": -2.49, "Te": -1.42}, "charges_of_unlike_sites_e": {"Te1": -1.45, "Te2": -1.38, "Te3": -1.44}, "mean_basin_volumes_Å3": {"Y": 16.9, "Rh": 35.6, "Te": 41.2}}, "ground_state": {"method": "r²SCAN+rVV10", "program": "our DFT code", "energy_above_hull_meV_per_atom": 24, "magnetic_order": "none"}, "run_times": {"this_property": ["Our DFT code, r²SCAN+rVV10 single point with Bader charges (16 atoms, 192 k-points): 37 s on 16 vCPUs (Intel Xeon)."]}}